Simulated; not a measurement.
{"formula": "Tl3Bi3ZrTe8", "space_group": "R-3m", "property": "electric field gradients and quadrupole couplings", "method": {"name": "r²SCAN+rVV10", "program": "dft", "known_error": "In our tests on 74 crystals, 83 quadrupole couplings of various elements lay typically 10% from the measured ones, and within 25% four times in five, though small ones can be far off."}, "notes": ["The gradients are for atoms at rest. Vzz is the tensor's principal value of largest size. A coupling is the size of eQVzz/h, for the isotope's tabulated quadrupole moment Q (Stone, IAEA, INDC(NDS)-0833, 2021, and for Bi arXiv:2503.19488). A site's number counts its element's sites in the structure's order. The gradients are calculated with harder PAW data than usual, which can change the gradients at elements other than Bi by about a tenth.", "Spin–orbit coupling is left out, which can move the gradients at and beside Tl, Bi and Te. In our tests it moved some heavy elements' by next to nothing, and Bi's in Bi₂Se₃ by over half.", "The remaining notes are on the crystal's structure and ground state.", "The ground state's two gaps alone don't show whether spin–orbit coupling has inverted the bands.", "Without spin–orbit coupling, the gap in r²SCAN+rVV10 of a compound of Pb, Bi or Po can be far wider than the real one, as it is in PbTe and Bi₂Te₃.", "With spin–orbit coupling a gap in r²SCAN+rVV10 is usually too narrow, unless the bands are inverted, so it needn't be nearer the real one than the gap without."], "values": {"sites": {"Tl": {"Vzz_1e21_V_per_m2": -5.49, "asymmetry": 0.52}, "Bi": {"Vzz_1e21_V_per_m2": 7.79, "asymmetry": 0.77, "Vzz_axis": "at right angles to c", "isotope": "209Bi", "quadrupole_coupling_size_MHz": 79.5, "highest_NQR_line_MHz": 12.6}, "Zr": {"Vzz_1e21_V_per_m2": 0.186, "asymmetry": 0.0, "isotope": "91Zr", "quadrupole_coupling_size_MHz": 0.792, "highest_NQR_line_MHz": 0.238}, "Te1": {"Vzz_1e21_V_per_m2": 1.88, "asymmetry": 0.0}, "Te2": {"Vzz_1e21_V_per_m2": -24.2, "asymmetry": 0.07}}}, "structure": {"cell": {"a": 8.841, "c": 23.801}, "sites": [["Tl", "9d", 0.5, 0, 0.5], ["Bi", "9e", 0.5, 0, 0], ["Zr", "3a", 0, 0, 0], ["Te", "6c", 0, 0, 0.2574], ["Te", "18h", 0.1581, 0.8419, 0.0717]], "relaxed_in": "r²SCAN+rVV10", "starting_structure": "a calculated one from the Alexandria database"}, "ground_state": {"method": "r²SCAN+rVV10", "program": "dft", "energy_above_hull_meV_per_atom": 29, "magnetic_order": "none"}, "notes_on_the_results": {"notes": ["By Löwdin's projections, Bi's p orbital along the axis of Vzz holds 0.83 electrons, and the two across it 0.86 each on average. These counts move charge from anions to cations, so they compare only between sites with like neighbours, and to about 0.03 electron. In our tests an imbalance of under 0.2 electron followed the gradient poorly."]}, "run_times": {"this_property": ["r²SCAN+rVV10 single point with electric field gradients (15 atoms, 108 k-points, 800 eV cutoff): 34 s on 16 vCPUs (Intel Xeon).", "r²SCAN+rVV10 single point (15 atoms, 108 k-points): 20 s on 16 vCPUs (Intel Xeon).", "Together these used 14 vCPU-minutes."]}}